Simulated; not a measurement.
{"material": "anatase TiO₂ with 1 Be for Ti and 2 Sb for Ti in 16 formula units, in the lowest arrangement found, stress-free", "wanted": "its permittivity, soft modes and gap, as a capacitor's dielectric", "series": ["anatase TiO₂ with 1 Be for Ti in 16 formula units, made neutral, in the lowest arrangement found, stress-free: what makes it neutral changes", "anatase TiO₂ with 1 Be for Ti and 2 M for Ti in 16 formula units, in the lowest arrangement found, stress-free: M changes", "anatase TiO₂ with n times 1 Be for Ti and 2 Sb for Ti, in the lowest arrangement found, stress-free: the share changes", "anatase TiO₂ with 1 M for Ti and 2 Sb for Ti in 16 formula units, in the lowest arrangement found, stress-free: M changes"], "method": "Plane-wave PAW DFT in VASP 6.6.1 (a patched build, r10), at 0 K and without spin, in a neutral periodic cell, Ti₁₃BeSb₂O₃₂. It has a cutoff of 600 eV, mostly the GW potentials, a correction for Pulay stress, and 4 k-points, moved a quarter of a step off Γ. The learned potential PET-MAD relaxed all 23 distinct arrangements of the added and missing atoms. It then searched for distortions from 197 shaken starts, and PBEsol relaxed its lowest 6 minima and went on from the lowest. The arrangements had two searches, of which the second and longer favoured symmetric ones, and replaced the first only if PBEsol put it 3 meV per formula unit lower. Each functional relaxed the atoms and the lattice itself, and went on downhill wherever a vibration at Γ was unstable, alone or with a strain, whose stiffness was taken from the learned potential. So only distortions with this cell's period were tried. Force constants are by central differences: along all 141 directions in PBEsol, and along the soft and polar ones (26 in r²SCAN+rVV10 and 36 in the LDA) in the others, with PBEsol's between the rest. Optical permittivities and Born charges are by perturbation theory, which VASP doesn't have for meta-GGAs. So each permittivity that is labelled r²SCAN+rVV10 has that functional's structure and forces, but PBEsol's optical part and Born charges on that structure. For fields of 1 MV/cm, the atoms are relaxed at fixed strain under the field's forces on their zero-field Born charges, with the symmetry that the field leaves. Gaps are on a finer mesh through Γ. A hybrid's is for the r²SCAN+rVV10 structure, as PBEsol's gap there plus the hybrid's change from it on a coarse mesh. The dielectric-dependent hybrid is PBE0 with its share of exact exchange set to 1 over PBEsol's mean optical permittivity there.", "definitions": "Permittivities are relative and at fixed strain, for one domain with classical ions at 0 K, and have no part from moving walls, hopping defects or carriers. a, b and c are the conventional axes of the ideal anatase structure, as this cell deforms them. Where it shears them, values along a, b and c are along the three perpendicular directions that lie nearest to them. A mean is a third of the trace. A numerical range is for every force constant being 0.1 eV/Å² stiffer or softer, and a permittivity is given as over a value where a direction that carries a dipole is too flat to resolve. The permittivity between two fields is the change in electric displacement over the change in field, each applied to the relaxed cell. An axis's soft mode is the lowest transverse vibration that gives at least a tenth of the ions' permittivity along it, or else the one that gives most. Where several give about a tenth, a slight change in the forces can change which that is. A negative frequency is an imaginary one. A polar distortion is one that allows a polarisation which the ions on their ideal sites wouldn't, and may be only a dopant's off-centring. Shifts are from the nearest ideal sites, less the anions' mean shift. Their polarisation has no part from the electrons, and includes that of the atoms that move around a dopant or vacancy, which isn't ferroelectricity. Space groups hold within 0.012 Å, and coordinations are Hoppe's effective ones. A cell's framework is the bonds of the cations on Ti's sites, up to 1.3 times each one's mean length. The cell counts as its phase while it keeps most of the ideal framework's bonds, gains few others, and keeps roughly its shape, so it may be tilted, distorted, or rebuilt around a dopant.", "known_errors": ["Against measurements, where the first method is judged by marks that were set beforehand. In these checks alone, a cell with any polar distortion counts as having a 1/ε of 0, since none of the measured crystals is ferroelectric.", "1/ε of rutile, anatase, SnO₂ and GeO₂ at room temperature, in r²SCAN+rVV10, PBEsol and the LDA: 7 values are off by a mean 27%, 31% and 21%, or with signs −23%, −31% and −19% (mark 20%). That misses.", "1/ε of rutile, titanates and BaZrO₃ under 50 K, in r²SCAN+rVV10, PBEsol and the LDA: 6 values are off by a mean 32%, 49% and 31%, or with signs −27%, −49% and −2.7% (mark 20%). That misses.", "1/ε between undoped oxides or their axes, in r²SCAN+rVV10, PBEsol and the LDA: 20 changes are off by 23%, 24% and 26% of their mean size (mark 50%); the sign is right in 20, 20 and 20 of 20 (mark 80%). That passes. Scored again afterwards, with each polar cell's own permittivity: 20 changes are off by 24%, 26% and 26% of their mean size; the sign is right in 20, 19 and 20 of 20.", "1/ε with doping or alloying, in rutile, perovskites and MgO, where Al in rutile has only a sign, in r²SCAN+rVV10, PBEsol and the LDA: 7 changes are off by 132%, 122% and 136% of their mean size (mark 50%); the sign is right in 8, 5 and 7 of 10 (mark 80%). That misses. Scored again afterwards, with each polar cell's own permittivity: 7 changes are off by 62%, 72% and 63% of their mean size; the sign is right in 8, 6 and 7 of 10.", "SrTiO₃'s permittivity between ±1 MV/cm at room temperature, from a fit that is probably extrapolated, and which of two directions in rutile a field lowers more, in r²SCAN+rVV10, PBEsol and the LDA: 1 value is off by 39%, 54% and 17%, or with signs 39%, 54% and 17% (mark 30%); the sign is right in 1, 1 and 1 of 1 (mark 100%). That misses.", "Undoped oxides' soft modes at room temperature, in r²SCAN+rVV10, PBEsol and the LDA: 11 values are off by a mean 17%, 27% and 15%, or with signs −14%, −27% and −9% (mark 15%). That misses.", "Undoped oxides' lattice constants at room temperature, in r²SCAN+rVV10, PBEsol and the LDA: 12 values are off by a mean 0.2%, 0.3% and 1.2%, or with signs −0.2%, −0.3% and −1.2% (mark 0.5%). That passes.", "Undoped oxides' optical permittivity, which for the first method is PBEsol's on its structure, in r²SCAN+rVV10, PBEsol and the LDA: 7 values are off by a mean 15%, 16% and 15%, or with signs 15%, 16% and 15% (mark 10%). That misses.", "Undoped oxides' gaps, mostly optical ones, in HSE06, the dielectric-dependent hybrid, r²SCAN+rVV10, PBEsol and the LDA: 18 values are off by a mean 8%, 6%, 29%, 42% and 40%, or with signs −2.6%, 3.0%, −29%, −42% and −40% (mark 10%); 11 changes are off by 38%, 20%, 38%, 48% and 43% of their mean size (mark 50%); the sign is right in 10, 11, 10, 9 and 10 of 11 (mark 80%). That passes.", "A ferroelectric cell's permittivity is that of one frozen domain. So a dopant or strain that makes it more polar can lower it here, and yet raise it at room temperature, by bringing the Curie point nearer. No such permittivity has a check against measurements.", "A finer k-mesh moved a soft mode's force constant by up to 0.1 eV/Å² in rutile, anatase and SrTiO₃, which is about 3% of a permittivity of 100, and 30% of one of 1,000. Equivalent axes can differ by as much. Four cases were repeated whole on finer meshes, which moved their gaps by under 1%.", "In the first 63 repeats in Quantum ESPRESSO, with other potentials, PBEsol's 1/ε differed by a median 3%. Soft crystals differed more: KTaO₃'s permittivity was about 330 here and 2,500 there, and BaO's 109 and 75.", "A doped cell is one arrangement, and not an average over them. So the arrangement, and the cell's shape, can decide the sign of a change, and of a trend with the share.", "The learned potential slightly favours polar forms. Of the first 135 cells that were searched again from another seed, two ended lower, by 1 and 4 meV per formula unit. "], "doubts": ["Some of these results are doubtful; see the notes after them."], "static_permittivity_along_a_b_c": {"r²SCAN+rVV10": [49.9, 38.9, 21.7], "PBEsol": [58.1, 42.6, 22.9], "LDA": [43.9, 36.3, 21.6]}, "mean_static_permittivity": {"r²SCAN+rVV10": 36.8, "PBEsol": 41.2, "LDA": 33.9}, "optical_permittivity_along_a_b_c": {"PBEsol on the r²SCAN+rVV10 structure": [6.03, 5.98, 5.7], "PBEsol": [6.03, 5.97, 5.71], "LDA": [6.05, 6.0, 5.72]}, "along a (the most polarisable axis in PBEsol)": {"static_permittivity's_numerical_range": {"r²SCAN+rVV10": [48.8, 51.1], "PBEsol": [56.3, 60.1], "LDA": [43.1, 44.7]}, "permittivity_between_fields_of_±1_MV_per_cm": {"r²SCAN+rVV10": 48.6, "PBEsol": 55.0, "LDA": 43.3}, "polarisation_gained_in_each_field_uC_per_cm2": {"r²SCAN+rVV10": [4.16, 4.26], "PBEsol": [4.68, 4.88], "LDA": [3.72, 3.77]}, "energy_stored_in_each_field_J_per_cm3": {"r²SCAN+rVV10": [2.04, 2.1], "PBEsol": [2.26, 2.36], "LDA": [1.84, 1.86]}}, "soft_mode_along_a_b_c_per_cm": {"r²SCAN+rVV10": [260, 266, 327], "PBEsol": [90, 253, 314], "LDA": [255, 263, 331]}, "its_share_of_the_ions'_permittivity": {"r²SCAN+rVV10": [0.27, 0.41, 0.14], "PBEsol": [0.13, 0.25, 0.13], "LDA": [0.25, 0.29, 0.18]}, "the_cell's_lowest_and_highest_optical_vibration_per_cm": {"PBEsol": [62, 956]}, "gap_eV": {"r²SCAN+rVV10": 2.75, "PBEsol": 2.36, "LDA": 2.34, "HSE06": 3.93, "dielectric-dependent hybrid": 3.91}, "dielectric-dependent_hybrid's_share_of_exact_exchange": 0.169, "space_group": {"r²SCAN+rVV10": "P1, with a polar distortion", "PBEsol": "P1, with a polar distortion", "LDA": "P1, with a polar distortion"}, "a_b_c_A": {"r²SCAN+rVV10": [3.798, 3.801, 9.558], "PBEsol": [3.797, 3.801, 9.597], "LDA": [3.766, 3.769, 9.509]}, "angles_deg": {"r²SCAN+rVV10": [89.7, 90.1, 90.1], "PBEsol": [89.7, 90.0, 90.1], "LDA": [89.7, 90.0, 90.1]}, "volume_per_formula_unit_A3": {"r²SCAN+rVV10": 34.49, "PBEsol": 34.63, "LDA": 33.74}, "mean_polar_shift_of_Ti_along_a_b_c_A": {"r²SCAN+rVV10": [0.002, 0.014, 0.018], "PBEsol": [0.002, 0.015, 0.018], "LDA": [0.003, 0.014, 0.018]}, "polarisation_of_the_ions'_shifts_by_formal_charges_uC_per_cm2": {"r²SCAN+rVV10": 7.9, "PBEsol": 7.8, "LDA": 7.7}, "what_explains_them_in_r²SCAN+rVV10": {"by_element": {"Sb": {"mean_bond_A": 1.965, "shortest_bond_A": 1.906, "coordination": 6.0, "largest_shift_A": 0.09, "mean_PBEsol_born_charge_along_a_b_c_e": [5.86, 5.95, 4.95]}, "Ti": {"mean_bond_A": 1.943, "shortest_bond_A": 1.778, "coordination": 5.8, "largest_shift_A": 0.14, "mean_PBEsol_born_charge_along_a_b_c_e": [6.04, 5.98, 5.47]}, "Be": {"mean_bond_A": 1.566, "shortest_bond_A": 1.551, "coordination": 3.0, "largest_shift_A": 0.88, "mean_PBEsol_born_charge_along_a_b_c_e": [2.46, 2.12, 2.2]}, "O": {"largest_shift_A": 0.32, "mean_PBEsol_born_charge_along_a_b_c_e": [-2.9, -2.87, -2.6]}}, "framework's_bonds": {"ideal": 96, "lost": 3, "new": 0}, "valence_edge": {"over_the_mean_potential_at_the_oxygen_cores_eV": 122.3, "elements'_shares": {"O": 0.96}}, "conduction_edge": {"over_the_mean_potential_at_the_oxygen_cores_eV": 125.05, "elements'_shares": {"Ti": 0.97}}}, "changes": {"from": "anatase TiO₂, stress-free", "1000 over the mean static permittivity": {"r²SCAN+rVV10": 6.1, "PBEsol": 5.0, "LDA": 7.1, "methods_agree_on_the_sign": "yes"}, "the permittivity between fields of ±1 MV/cm along the most polarisable axis": {"r²SCAN+rVV10": -8.7, "PBEsol": -7.6, "LDA": -9.8, "methods_agree_on_the_sign": "yes"}, "the gap, in eV": {"r²SCAN+rVV10": 0.2, "PBEsol": 0.22, "LDA": 0.23, "HSE06": 0.24, "dielectric-dependent hybrid": 0.41, "methods_agree_on_the_sign": "yes"}}, "r²SCAN+rVV10_structure": {"cell_A": [[7.595, -0.004, -0.004], [-0.004, 7.602, 0.019], [-0.005, 0.023, 9.558]], "fractional_positions": {"Sb": "0.9939 0.9976 0.9912; 0.7508 0.2438 0.5042", "Ti": "0.2534 0.2527 0.5054; 0.0078 0.2542 0.2482; 0.2561 0.9966 0.7436; 0.0001 0.5010 0.9931; 0.2540 0.7496 0.4965; 0.9978 0.7434 0.2566; 0.2537 0.5025 0.7490; 0.4941 0.9887 0.0050; 0.4966 0.2476 0.2438; 0.5000 0.4970 0.9998; 0.7509 0.7595 0.5102; 0.5074 0.7433 0.2539; 0.7489 0.5110 0.7507", "Be": "0.6903 0.0768 0.7952", "O": "0.9926 0.9978 0.2010; 0.2542 0.2517 0.7052; 0.0049 0.2422 0.4566; 0.2532 0.9873 0.9685; 0.2567 0.9983 0.5411; 0.0105 0.2517 0.0406; 0.2508 0.2431 0.2928; 0.0195 0.9983 0.7901; 0.0097 0.4978 0.2051; 0.2612 0.7464 0.7052; 0.0024 0.7509 0.4568; 0.2516 0.5076 0.9566; 0.2441 0.4999 0.5399; 0.9866 0.7455 0.0394; 0.2513 0.7523 0.2909; 0.0024 0.4992 0.7922; 0.5076 0.9961 0.2108; 0.7455 0.2415 0.7093; 0.4973 0.2553 0.4579; 0.7448 0.0257 0.9513; 0.7431 0.9932 0.5083; 0.4919 0.2491 0.0446; 0.7514 0.2585 0.2932; 0.4961 0.0111 0.8005; 0.4927 0.4973 0.2073; 0.7462 0.7405 0.7045; 0.5010 0.7379 0.4572; 0.7503 0.4891 0.9586; 0.7592 0.4946 0.5432; 0.5134 0.7462 0.0422; 0.7521 0.7339 0.2895; 0.4997 0.4944 0.7930"}}, "notes_on_the_results": {"doubts": ["In r²SCAN+rVV10, PBEsol and the LDA the cell is polar, so its permittivity may be a frozen ferroelectric's, and far from that at room temperature."]}, "run_times": ["a search with the learned potential PET-MAD (48 atoms): 318 s on 16 vCPUs (AMD EPYC).", "a search with the learned potential PET-MAD (48 atoms): 399 s on 32 vCPUs (AMD EPYC).", "PBEsol relaxation in VASP, 7 runs (48 atoms): 184 to 494 s each on 32 vCPUs (AMD EPYC, Intel Xeon).", "PBEsol forces on displaced atoms in VASP, 11 runs (48 atoms): 1,297 to 3,120 s each on 32 vCPUs (AMD EPYC, Intel Xeon).", "r²SCAN+rVV10 relaxation in VASP, 2 runs (48 atoms): 746 to 1,478 s each on 32 vCPUs (AMD EPYC, Intel Xeon).", "PBEsol permittivity and Born charges by perturbation theory in VASP, 2 runs (48 atoms): 1,678 to 2,689 s each on 32 vCPUs (AMD EPYC, Intel Xeon).", "r²SCAN+rVV10 forces on displaced atoms in VASP, 8 runs (48 atoms): 768 to 2,798 s each on 32 vCPUs (AMD EPYC, Intel Xeon).", "r²SCAN+rVV10 relaxation under constant forces in VASP, 2 runs (48 atoms): 1,149 to 1,410 s each on 32 vCPUs (AMD EPYC).", "r²SCAN+rVV10 levels on a fine mesh in VASP (48 atoms): 1,322 s on 32 vCPUs (AMD EPYC).", "PBEsol relaxation under constant forces in VASP, 2 runs (48 atoms): 314 to 418 s each on 32 vCPUs (AMD EPYC).", "PBEsol levels on a fine mesh in VASP, 2 runs (48 atoms): 574 to 885 s each on 32 vCPUs (AMD EPYC, Intel Xeon).", "LDA relaxation in VASP (48 atoms): 456 s on 32 vCPUs (AMD EPYC).", "LDA forces on displaced atoms in VASP, 8 runs (48 atoms): 201 to 1,447 s each on 32 vCPUs (AMD EPYC, Intel Xeon).", "LDA permittivity and Born charges by perturbation theory in VASP (48 atoms): 1,518 s on 32 vCPUs (AMD EPYC).", "LDA relaxation under constant forces in VASP, 2 runs (48 atoms): 184 to 235 s each on 32 vCPUs (AMD EPYC, Intel Xeon).", "LDA levels on a fine mesh in VASP (48 atoms): 681 s on 32 vCPUs (Intel Xeon).", "HSE06 single point in VASP (48 atoms): 1,552 s on 32 vCPUs (AMD EPYC).", "dielectric-dependent hybrid single point in VASP (48 atoms): 954 s on 32 vCPUs (AMD EPYC)."]}